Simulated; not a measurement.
{"formula": "Sr3Al3TaSi2O14", "space_group": "P321", "property": "vacancy", "of": {"defect": "O vacancy", "site": ["O", "2d", "1/3", "2/3", 0.79], "charge": 0}, "method": {"name": "r²SCAN supercell, relaxed in a fixed cell", "program": "dft", "known_error": "In 25 pure metals the vacancy's energy was 0.3 eV from the measured one on average and up to 1.1 eV off, and O's in twelve oxides 0.8 eV and up to 1.9; no alloy or metallic compound was checked, and of magnetic compounds only two oxides, whose O vacancies were 0.3 and 0.9 eV too high."}, "notes": ["It is in a supercell of 138 atoms that repeats every 10.0 Å.", "In the compound the chemical potential of O is at most its element's, and wherever it is lower, the vacancy costs less by as much.", "Only the neutral defect was calculated, though in a crystal with a gap a charged one may cost less.", "An element's sites are numbered in the order in which the structure lists them.", "The values leave out spin–orbit coupling.", "The remaining notes are on the crystal's structure and ground state.", "In a wide-gap oxide of Ti, V, Nb, Ta, Mo or W, the gap in r²SCAN is typically 0 to 15% below the measured edge of absorption, by our tests."], "structure": {"cell": {"a": 8.234, "c": 5.006}, "sites": [["Sr", "3e", 0.4263, 0, 0], ["Al", "3f", 0.742, 0, 0.5], ["Ta", "1a", 0, 0, 0], ["Si", "2d", "1/3", "2/3", 0.4711], ["O", "2d", "1/3", "2/3", 0.79], ["O", "6g", 0.1032, 0.2231, 0.7638], ["O", "6g", 0.1651, 0.694, 0.3415]], "relaxed_in": "r²SCAN", "starting_structure": "a calculated one from the Materials Cloud three-dimensional crystals database, as copied in the data set Massive Atomic Diversity"}, "values": {"formation_energy_with_its_atom_put_in_its_element_eV": 5.9, "the_same_with_no_atom_moved_eV": 6.18, "element_as": "O₂ molecules", "change_of_net_moment_muB": 0.0}, "ground_state": {"method": "r²SCAN", "program": "dft", "energy_above_hull_meV_per_atom": 0, "magnetic_order": "none"}, "notes_on_the_results": {"notes": ["Of the sites that DFT relaxed, the cheapest is O1.", "Relaxing moves the nearest atom, Si, by 0.14 Å inwards.", "The crystal's gap in r²SCAN is 5.29 eV, and the vacancy leaves 2.0 electrons in it, about 2.1 eV above the valence band.", "A learned potential (PET-OMat) gave DFT its first guesses, and found no other low minimum by pushing the atoms around this vacancy. Also relaxed: O3, 0.45 eV higher (its largest move is O's 0.26 Å, its shortest new contact is Al–Si at 2.63 Å and its highest filled level lies about 1.3 eV above the valence band); O2, 0.72 eV higher (its largest move is Al's 0.21 Å and its highest filled level lies about 2.6 eV above the valence band)."]}, "run_times": {"this_property": ["The learned potential PET-OMat, relaxations of a supercell with a vacancy (137 atoms, 3 defect positions): 3.6 min on 16 vCPUs (AMD EPYC).", "r²SCAN relaxation in a fixed cell, 5 runs (2×2×2 k-mesh): from 49 s (138 atoms, 5 steps) to 1.9 min (137 atoms, 9 steps) on 16 vCPUs (AMD EPYC), summing to 6.5 min.", "r²SCAN single point, 12 runs (137 atoms): from 23 s (2×2×2 k-mesh) to 1.8 min (2×2×2 k-mesh, spin-polarised) on 16 vCPUs (AMD EPYC), summing to 14 min.", "r²SCAN single point, 2 runs (23 atoms): 13 s (48 k-points) and 18 s (72 k-points) on 4 vCPUs (AMD EPYC).", "Together these used 6.4 vCPU-hours.", "Its runs, timed or not, include those on the perfect crystal, but not any shared ones behind its element's energy."]}}